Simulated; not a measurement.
{"formula": "TaCo4Zn", "space_group": "F-43m", "property": "relaxed structure and formation energy", "method": {"name": "r²SCAN", "program": "dft", "known_error": "On magnetic metals in our tests, it missed measured formation enthalpies by 0.08 eV per atom and volumes by 2% on average. Its competing phases and elements may have used any of our builds. Put on one zero, their energies agreed within 0.13 meV per atom in nine of ten, but about one magnetic run in fifty ended in another state."}, "notes": ["A learned potential took the relaxation's first steps, and DFT finished it. No distortion of lower symmetry was looked for, except any that an order of spins or orbitals brings, so the crystal may be unstable against one.", "The values with spin–orbit coupling rest on a further run, with no atom moved and the spins started along c. All the others leave it out.", "The hull is built from a list of measured and predicted phases of these elements, in the same method. Most of those were relaxed by a learned potential and then loosely by DFT, which in a few left the potential's cell as it was.", "In our tests the cohesive energies of 22 transition metals missed by 0.4 eV per atom on average, and a compound carries its elements' errors in proportion.", "The states at the Fermi level are averaged over about 0.1 eV.", "The formation energy is relative to bcc Ta, ferromagnetic fcc Co (lower in r²SCAN than its usual form) and hcp Zn.", "Our list of phases has no other structure of this formula, so none was compared.", "r²SCAN puts the magnetic metals Cr, Fe and Co too low in energy beside many of their compounds, so one that has been made can seem unstable, most of all where that element is among its competing phases. In our tests, the formation energies of CoSb, Co₂P, Zr₂Co, HfCo₂, FeGe, FeSi and Cr₃Si lay about 0.1 to 0.2 eV per atom above measured ones, but those of Pt's alloys with Cr or Fe (CrPt₃, FePt, FePt₃ and Fe₃Pt) lay about as far below.", "r²SCAN can give a metal moments that are too large, or that the real one lacks, and can choose the wrong order."], "values": {"formation_energy_eV_per_atom": -0.039, "energy_above_hull_meV_per_atom": 105, "cohesive_energy_eV_per_atom": 4.76, "band_gap_eV": 0.0, "states_at_fermi_level_per_eV_per_atom": 1.04, "unenhanced_sommerfeld_coefficient_mJ_per_K2_per_mol_of_atoms": 2.45, "density_g_per_cm3": 10.89, "volume_Å3_per_atom": 12.25, "magnetic_order": "ferromagnetic", "kind_of_order_is_decided_in_this_method": true, "net_moment_μB_per_formula_unit": 5.19, "formation_energy_with_spin_orbit_eV_per_atom": -0.04, "band_gap_with_spin_orbit_eV": 0.0, "states_at_fermi_level_with_spin_orbit_per_eV_per_atom": 1.06, "dimensions_of_bonding": 3, "is_polar": false, "nearest_neighbours_Å": {"Co–Co": 2.34, "Co–Zn": 2.76, "Ta–Co": 2.76}, "neighbours": {"Ta": "12 Co at 2.76 Å and 4 Zn at 2.88 Å", "Co": "6 Co (3 at 2.34 and 3 at 2.36 Å), 3 Ta at 2.76 Å and 3 Zn at 2.76 Å [icosahedron]", "Zn": "12 Co at 2.76 Å and 4 Ta at 2.88 Å"}, "lowest_mixture_of_other_formulas": [{"formula": "TaCo2Zn", "space_group": "Fm-3m", "share_of_atoms": 0.667, "formation_energy_eV_per_atom": -0.216, "structure_is_from": "the Materials Project"}, {"formula": "Co", "share_of_atoms": 0.333}], "energy_above_that_mixture_meV_per_atom": 105}, "structure": {"cell": {"a": 6.65}, "sites": [["Ta", "4a", 0, 0, 0], ["Co", "16e", 0.6254, 0.6254, 0.6254], ["Zn", "4c", 0.25, 0.25, 0.25]], "relaxed_in": "r²SCAN", "before_relaxation": {"source": "a calculated one from the Alexandria database", "space_group": "F-43m", "cell": {"a": 6.646}, "sites": [["Ta", "4a", 0, 0, 0], ["Co", "16e", 0.6244, 0.6244, 0.6244], ["Zn", "4c", 0.25, 0.25, 0.25]]}}, "run_times": {"relaxation_and_ground_state": ["The learned potential PET-OMat, first guess at the structure, which DFT may not use (6 atoms): 8 s on 4 vCPUs (AMD EPYC).", "r²SCAN single point, 2 runs (6 atoms, spin-polarised): 12 s (5×5×5 k-mesh) and 17 s (432 k-points, light settings) on 4 vCPUs (AMD EPYC).", "r²SCAN relaxation (6 atoms, 8×8×8 k-mesh, spin-polarised, 6 steps): 18 s on 4 vCPUs (AMD EPYC).", "r²SCAN relaxation, 3 runs (spin-polarised): from 13 s (12 atoms, 256 k-points, 5 steps) to 25 s (12 atoms, 256 k-points, 7 steps) on 16 vCPUs (AMD EPYC), summing to 54 s.", "r²SCAN single point, 12 runs: from 5 s (6 atoms, 432 k-points, light settings) to 30 s (12 atoms, 216 k-points, spin-polarised, light settings) on 4 vCPUs (AMD EPYC), summing to 3.4 min.", "r²SCAN single point (12 atoms, 864 k-points, spin-polarised): 18 s on 16 vCPUs (AMD EPYC).", "r²SCAN single point with band energies (6 atoms, 12×12×12 k-mesh, bands at 108 k-points, spin-polarised): 25 s on 4 vCPUs (AMD EPYC).", "r²SCAN single point with density of states (6 atoms, 6×6×6 k-mesh, 12×12×12 k-mesh for the density of states, spin-polarised): 11 s on 4 vCPUs (AMD EPYC).", "r²SCAN+SOC single point with density of states (6 atoms, 6×6×6 k-mesh, 12×12×12 k-mesh for the density of states): 22 s on 16 vCPUs (AMD EPYC).", "Together these used 45 vCPU-minutes."]}}